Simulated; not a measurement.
{"formula": "TlMg2In2Cl7", "space_group": "C2/m", "property": "relaxed structure and formation energy", "method": {"name": "r²SCAN+rVV10", "program": "our DFT code"}, "notes": ["A learned potential took the relaxation's first steps, and DFT finished it. No distortion of lower symmetry was looked for, except any that an order of spins or orbitals brings, so the crystal may be unstable against one.", "The values with spin–orbit coupling rest on a further run, with no atom moved. All the others leave it out. In our tests on six compounds, our DFT code and VASP differed by 0.01 eV per atom on average in the coupling's effect on the formation energy.", "The hull is built from a list of measured and predicted phases of these elements, in the same method. Most of those were relaxed by a learned potential and then loosely by DFT, which in a few left the potential's cell as it was.", "Without spin–orbit coupling, which lowers free atoms of Tl, Pb, Bi and Po, the cohesive energy is too high.", "A label such as Cl1 counts that element's sites, in the structure's order.", "The formation energy is relative to hcp Tl, hcp Mg, fcc In and Cl₂ molecules.", "Our list of phases has no other structure of this formula, so none was compared.", "Without spin–orbit coupling, the gap in r²SCAN+rVV10 of a halide of Tl or Pb is typically about 10% too narrow.", "With spin–orbit coupling a gap in r²SCAN+rVV10 is usually too narrow, so it needn't be nearer the real one than the gap without."], "structure": {"cell": {"a": 6.991, "b": 6.967, "c": 12.993, "beta": 100.86}, "sites": [["Tl", "2a", 0, 0, 0], ["Mg", "4i", 0.4289, 0, 0.8037], ["In", "4i", 0.182, 0, 0.3716], ["Cl", "2b", 0, 0.5, 0], ["Cl", "4i", 0.3783, 0, 0.6118], ["Cl", "8j", 0.1855, 0.2519, 0.809]], "relaxed_in": "r²SCAN+rVV10", "before_relaxation": {"source": "a calculated one from the Alexandria database", "space_group": "C2/m", "cell": {"a": 7.133, "b": 7.096, "c": 13.413, "beta": 102.94}, "sites": [["Tl", "2a", 0, 0, 0], ["Mg", "4i", 0.4149, 0, 0.8049], ["In", "4i", 0.2085, 0, 0.366], ["Cl", "2b", 0, 0.5, 0], ["Cl", "4i", 0.3512, 0, 0.6158], ["Cl", "8j", 0.1717, 0.2513, 0.8104]]}}, "values": {"formation_energy_eV_per_atom": -1.637, "energy_above_hull_meV_per_atom": 29, "cohesive_energy_eV_per_atom": 3.34, "band_gap_eV": 3.44, "gap_is_direct": false, "least_direct_gap_eV": 3.45, "density_g_per_cm3": 3.9, "volume_Å3_per_atom": 25.9, "magnetic_order": "none", "formation_energy_with_spin_orbit_eV_per_atom": -1.618, "band_gap_with_spin_orbit_eV": 3.32, "least_direct_gap_with_spin_orbit_eV": 3.34, "dimensions_of_bonding": 3, "is_polar": false, "nearest_neighbours_Å": {"Mg–Cl": 2.45, "In–Cl": 3.04, "Tl–Cl": 3.45}, "neighbours": {"Tl": "12 Cl (4 at 3.45, 6 at 3.48 and 2 at 3.50 Å) [TlCl₁₂ cuboctahedron]", "Mg": "6 Cl (3 at 2.45, 2 at 2.48 and 1 at 2.50 Å) [MgCl₆ octahedron]", "In": "8 Cl at 3.04 to 3.59 Å [1 more Cl at 3.96 Å]", "Cl1": "2 Mg at 2.50 Å (180° apart) and 4 Tl (2 at 3.48 and 2 at 3.50 Å)", "Cl2": "1 Mg at 2.45 Å and 4 In (1 at 3.04, 1 at 3.16 and 2 at 3.52 Å)", "Cl3": "2 Mg at 2.45 and 2.48 Å (177° apart), 2 In at 3.19 and 3.59 Å and 2 Tl at 3.45 and 3.48 Å"}, "shortest_distances_of_other_pairs_Å": {"Mg–In": 3.86}, "lowest_mixture_of_other_formulas": [{"formula": "MgInCl3", "space_group": "Pnma", "share_of_atoms": 0.417, "formation_energy_eV_per_atom": -1.744, "structure_is_by_analogy": true}, {"formula": "TlMgCl3", "space_group": "Pnma", "share_of_atoms": 0.417, "formation_energy_eV_per_atom": -1.85, "structure_is_from": "OQMD"}, {"formula": "In7Cl9", "space_group": "Pa-3", "share_of_atoms": 0.148, "formation_energy_eV_per_atom": -1.137, "structure_is_from": "the Materials Project"}, {"formula": "In", "share_of_atoms": 0.018}], "energy_above_that_mixture_meV_per_atom": 29}, "notes_on_the_results": {"notes": ["Through its 12 Cl, Tl shares faces with 4 Tl, 8 Mg and 2 In, and corners with 4 Tl and 8 In. Through its 6 Cl, Mg shares faces with 4 Tl and 3 In, an edge with 1 In, and corners with 5 Mg (Mg–Cl–Mg 177 to 180°) and 1 In. Through its 8 Cl, In shares faces with 1 Tl and 3 Mg, edges with 1 Mg and 7 In, and corners with 4 Tl, 1 Mg and 2 In.", "No moments survive from a start with parallel spins.", "The band gap is indirect, from the zone-boundary point k = (0.5, 0.5, 0) to the zone-boundary point k = (0.5, 0.5, −0.5). At their nearest, the two edges' k-points lie 0.25 Å⁻¹ apart. The least direct gap lies at the zone-boundary point k = (0.5, 0.5, −0.5). Here k is in the reciprocal axes of the conventional cell."], "on_the_method": {"known_error": "On compounds with a large volume per atom in our tests, it missed measured formation enthalpies by 0.06 eV per atom and volumes by 1.7% on average. Its competing phases and elements may have used any of our builds. Put on one zero, their energies agreed within 0.13 meV per atom in nine of ten, but about one magnetic run in fifty ended in another state."}}, "run_times": {"relaxation_and_ground_state": ["The learned potential PET-MAD, first guess at the structure, which DFT may not use (12 atoms): 13 s on 4 vCPUs (AMD EPYC).", "Our DFT code, r²SCAN+rVV10 single point, 2 runs (12 atoms): 8 s (24 k-points) and 19 s (32 k-points, spin-polarised) on 4 vCPUs (Intel Xeon).", "Our DFT code, r²SCAN+rVV10 relaxation, 2 runs (12 atoms): 6 s (147 k-points, 2 steps) and 14 s (32 k-points, 8 steps) on 16 vCPUs.", "Our DFT code, r²SCAN+rVV10 single point with band energies, 2 runs (12 atoms, 32 k-points): 8 s (bands at 75 k-points) and 8 s (bands at 33 k-points) on 16 vCPUs (Intel Xeon).", "Our DFT code, r²SCAN+rVV10+SOC single point with band energies, 2 runs (12 atoms, 24 k-points): 12 s (bands at 9 k-points) and 12 s (with a search for the band edges over many further k-points) on 16 vCPUs (Intel Xeon).", "Together these used 19 vCPU-minutes."]}}